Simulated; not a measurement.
{"formula": "Ba3Y2MoO9", "space_group": "Immm", "property": "spin–orbit splittings at the band edges", "method": {"name": "r²SCAN with spin–orbit coupling", "program": "dft", "known_error": "In our tests on 11 semiconductors with no atom heavier than tellurium, r²SCAN's split-off energies were typically 5% under the measured ones (in Carrier and Wei, arXiv:cond-mat/0403409), while its gaps are usually too narrow, and its spin splittings have had only one test against measurement (Sakano et al., arXiv:1205.3005)."}, "notes": ["The bands, and so the gap, were made self-consistent with spin–orbit coupling, with no atom moved.", "The crystal has an inversion, which with time reversal keeps every level twofold, so no band's spins are split.", "Coordinates of k are in the reciprocal axes of the conventional cell.", "The remaining notes are on the crystal's structure and ground state.", "The gap in r²SCAN is typically 20 to 30% too narrow, by our tests."], "caution": "The crystal's structure or ground state is in some doubt; see the notes after the results.", "structure": {"cell": {"a": 6.029, "b": 8.54, "c": 18.07}, "sites": [["Ba", "4g", 0, 0.2381, 0], ["Ba", "8l", 0, 0.259, 0.3382], ["Y", "2b", 0, 0.5, 0.5], ["Y", "2c", 0.5, 0.5, 0], ["Y", "4i", 0, 0, 0.1719], ["Mo", "4j", 0.5, 0, 0.3348], ["O", "4h", 0, 0.2463, 0.5], ["O", "8l", 0, 0.2731, 0.1701], ["O", "8m", 0.2501, 0, 0.0899], ["O", "8m", 0.2698, 0, 0.2613], ["O", "8m", 0.2757, 0, 0.4108]], "relaxed_in": "r²SCAN", "starting_structure": "a calculated one from the Materials Project"}, "values": {"r²SCAN_gap_without_the_coupling_eV": 1.71, "r²SCAN_gap_with_the_coupling_eV": 1.71, "valence_top_at": "near k = (0.33, 0, 1)", "conduction_bottom_at": "zone-boundary point k = (0, 0, 1)", "valence_spin_splitting_meV": 0, "valence_spin_splitting_coefficient_α_eV_Å": 0, "conduction_spin_splitting_meV": 0, "conduction_spin_splitting_coefficient_α_eV_Å": 0}, "ground_state": {"method": "r²SCAN", "program": "dft", "energy_above_hull_meV_per_atom": 22, "magnetic_order": "none"}, "notes_on_the_results": {"notes": ["Without the coupling, neither edge is a threefold level that lies clear of the other bands, so no split-off energy is given.", "The remaining notes are on the crystal's structure and ground state.", "The crystal lies 22 meV per atom above another structure of this formula, one built by analogy with a form of Ba₃Er₂MoO₉, in space group C2/c."]}, "run_times": {"this_property": ["r²SCAN+SOC single point with band energies (30 atoms, 24 k-points, with a search for the band edges over many further k-points): 40 s on 16 vCPUs (AMD EPYC)."]}}